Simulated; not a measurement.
{"formula": "Rb3Mo2Br9", "space_group": "P6_3/mmc", "property": "magnetic ordering temperature, exchange couplings and magnons", "method": {"name": "r²SCAN+U+rVV10 (U = 2.7 eV on Mo) fit to collinear orders' energies, with a classical Monte Carlo", "program": "The DFT code and UppASD 6.0.2", "known_error": "On oxides and fluorides with a U it was mostly too low, and came within a quarter of the measured ordering temperature for 7 of 9 in our first test but only 1 of 11 in a second, where it gave 0.1 to 2 times the measured one, and it was far too high for a ferromagnetic iodide."}, "notes": ["The couplings are from the energies of collinear orders, with the relaxed crystal held. 8 runs were made, in cells of up to 56 atoms. The k-meshes have 6 to 18 points.", "The Curie–Weiss temperature is much rougher than an ordering temperature, and can have the wrong sign where couplings compete.", "A coupling's neighbours are the number of such pairs that an atom of its first site has, on average.", "With the same couplings, quantum spins S would have mean-field and Curie–Weiss temperatures (S + 1)/S times as large as these classical ones.", "With a U the couplings and magnons may still be too strong. Classical spins order too low, which can hide that in the temperature.", "The remaining notes are on the crystal's structure and ground state.", "r²SCAN+U+rVV10 can choose the wrong magnetic order, or give one to a crystal that really has none."], "caution": "Some of these results are doubtful; see the notes after them.", "values": {"neel_temperature_K": null, "mean_field_temperature_K": null, "curie_weiss_temperature_K": -251, "model_keeps_the_order": true, "magnon_bandwidth_meV": null, "mean_spins_with_what_they_induce_μB": {"Mo": 3.0}, "chief_couplings": [{"pair": "Mo–Mo", "distance_Å": 3.29, "neighbours": 1, "spins": "opposed", "J_meV": -59.1}, {"pair": "Mo–Mo", "distance_Å": 7.42, "neighbours": 6, "spins": "67% opposed", "J_meV": -0.6}, {"pair": "Mo–Mo", "distance_Å": 7.44, "neighbours": 3, "spins": "67% opposed", "J_meV": -0.8}]}, "structure": {"cell": {"a": 7.42, "c": 18.756}, "sites": [["Rb", "2b", 0, 0, 0.25], ["Rb", "4f", "1/3", "2/3", 0.0668], ["Mo", "4f", "1/3", "2/3", 0.6622], ["Br", "6h", 0.5013, 1.0026, 0.25], ["Br", "12k", 0.1677, 0.3354, 0.5868]], "relaxed_in": "r²SCAN+U+rVV10 (U = 2.7 eV on Mo)", "starting_structure": "a measured one from the Crystallography Open Database"}, "ground_state": {"method": "r²SCAN+U+rVV10", "program": "dft", "energy_above_hull_meV_per_atom": 0, "magnetic_order": "antiferromagnetic"}, "notes_on_the_results": {"notes": ["They are fitted to E = −Σ J e·e over pairs of unit vectors, so a positive J favours parallel spins. There are 3 couplings, out to 7.4 Å, which take in those of longer bonds. The fit misses the energies by 0.06 meV per spin, where those energies span 63 meV per spin.", "All of one atom's couplings add up to: Mo +61.0 meV. In such a sum each counts as positive where it favours this order. In the model, parallel spins lie 63 meV per spin above this order, with the structure held.", "This order isn't quite stable in the model, but cooling it in UppASD finds nothing that is lower by a thousandth of its energy.", "In a classical Monte Carlo (UppASD) it is disordered even at a twenty-fifth of the 236 K of mean field, so no ordering temperature or magnons are given. Its couplings of over a twentieth of the strongest join the spins only into small groups.", "The remaining notes are on the crystal's structure and ground state.", "The gap in r²SCAN+U+rVV10 may be too narrow, but a U on Mo or W can also open a gap in a crystal that is really a metal.", "A U works against bonds between atoms of Mo or W, and favours moments in their place: in our tests with r²SCAN, it removed the pairs of MoO₂'s measured structure, and took the real La₂Mo₂O₇ from 9 to 67 meV per atom above the hull. Here such atoms have moments and lie near enough to bond, so those moments, the structure and any gap may be false, and the crystal may seem more stable than it is."]}, "run_times": {"this_property": ["r²SCAN+U+rVV10 single point, 8 runs (spin-polarised): from 14 s to 31 s (both of those: 28 atoms, 18 k-points) on 16 vCPUs (AMD EPYC), summing to 3.2 min.", "UppASD, classical Heisenberg Monte Carlo temperature scan with the model's ground state and spin waves (8 spins and 40 couplings per cell, supercells of some thousands of spins): 14 s on 16 vCPUs (Intel Xeon).", "Together these used 55 vCPU-minutes."]}}